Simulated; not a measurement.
{"material": "amorphous Sn₇₁W₁₆Zn₁₃ oxide", "nominal_atomic_percent": {"O": 67.0, "Sn": 23.43, "W": 5.28, "Zn": 4.29}, "how_its_cells_were_made": "The learned potential PET-MAD-S 1.6 cooled 6 melts of about 99 atoms (starting temperature 3200 to 3600 K) at 70 to 79 K/ps, with its pressure corrected to DFT's, to 45% of their starting temperature, and then to 300 K in a few ps. VASP, in r²SCAN+rVV10 without spin, then relaxed each glass's atoms and volume at 0 K. Springs kept the hot anions from pairing. So fast a quench leaves more disorder than a real glass has, and the composition may really crystallise or unmix.", "cells": 6, "density": {"method": "The volume that VASP's r²SCAN+rVV10 gave after the learned potential's quench.", "known_error": "It was 4% from the measured density (root mean square) in 45 oxide glasses and dense films.", "g_per_cm3": 6.57}, "thermal_conductivity": {"method": "Calculated by the harmonic theory of Allen and Feldman, in r²SCAN+rVV10 without spin, by our plane-wave PAW DFT code. That relaxed each cell's atoms again at its volume, to 0.003 eV/Å, and found its force constants by perturbation theory, at 500 eV and Γ. They were interpolated to 4×4×4 wavevectors, with the long-ranged forces of the Born charges. A mode's diffusivity sums its couplings to the others by the heat flux, and we gave that sum's delta function a Gaussian's standard deviation of 1.1 meV, which is four spacings of the lower half of the modes. The modes have Bose–Einstein statistics, and the structure is frozen at every temperature. Anharmonicity, the long free paths of sound waves, any electrons' heat and a film's interfaces are left out.", "known_error": "It usually reads low, and it failed its check on films. For about 55 bulk oxide glasses at room temperature, it gave a median 0.8 of the measured value, and 0.65 to 1.1 for eight in ten. About a quarter of those were measured as diffusivities, which we multiplied by our own heat capacities. For 19 oxide and nitride films the median was 0.8 too, but that range was 0.5 to 1.6, and it predicted the changes between one laboratory's films no better than assuming none. In–Zn and In–Ga–Zn oxides read 0.45 to 0.75, and no oxide of Hf or Zr could be checked. Other temperatures are nearly unchecked, and the cold values can be much lower still, as Si₃N₄'s was at 100 K.", "numerical_tests": "In tests on three to fourteen oxide cells each, other k-points, a higher cutoff or HSE06 moved the value at 300 K by under 2%. Twice the atoms moved Al₂O₃'s by 2%, and SiO₂'s by −1 ± 8%. VASP's force constants, with our own sum, agreed within 3% in two cells.", "cautions": ["Some of these results are doubtful; see the notes after them."], "at_300_k_w_per_m_k": 0.713, "its_standard_error_over_the_cells": 0.01, "by_cell_at_300_k_w_per_m_k": {"1": 0.678, "2": 0.742, "3": 0.7, "4": 0.726, "5": 0.702, "6": 0.731}, "thermal_diffusivity_at_300_k_mm2_per_s": 0.296, "by_temperature_w_per_m_k": {"100 K": 0.392, "150 K": 0.52, "200 K": 0.608, "250 K": 0.669, "300 K": 0.713, "400 K": 0.768, "500 K": 0.798, "600 K": 0.817}, "notes_on_the_results": {"cautions": ["In cell 4, some interpolated modes away from Γ are imaginary, and are left out."]}}, "minimum_thermal_conductivity": {"method": "Cahill and Pohl's formula, for comparison, with the speeds of sound from Voigt's averages of VASP's r²SCAN+rVV10 elastic constants. For those a learned potential proposed how the ions follow a strain.", "known_error": "For about 75 oxides and nitrides, the value at 300 K was a median 1.0 times the measured one, and 0.7 to 1.6 for eight in ten. Such cells' Young's moduli average about a fifth under the measured ones, so the speeds are probably a tenth low.", "longitudinal_and_transverse_speeds_km_per_s": [4.7, 2.5], "at_300_k_w_per_m_k": 0.89, "at_high_temperature_w_per_m_k": 0.98}, "thermodynamics": {"method": "Our harmonic sums over the same r²SCAN+rVV10 modes of our DFT code, at constant volume.", "known_error": "They weren't checked against measurements. They leave out anharmonicity, expansion, the glass transition and the configurational entropy.", "heat_capacity_j_per_g_k": {"100 K": 0.158, "150 K": 0.233, "200 K": 0.29, "250 K": 0.334, "300 K": 0.366, "400 K": 0.409, "500 K": 0.433, "600 K": 0.448}, "vibrational_entropy_at_300_k_j_per_k_and_mole_of_atoms": 20.2, "zero_point_energy_mev_per_atom": 69.4}, "vibrations": {"method": "Our sums over the same harmonic r²SCAN+rVV10 modes and Allen–Feldman diffusivities of our DFT code, with the cells pooled. A participation ratio is 1 where all atoms share a mode's energy equally.", "known_error": "They weren't checked against measurements. In four cells of various glasses, VASP's wavenumbers agreed within about 5 cm⁻¹ (root mean square). So small a cell describes the lowest band poorly, and overstates a localised mode's participation ratio.", "columns": ["per cent of the modes", "their mean diffusivity in mm²/s", "per cent of the conductivity at 300 K", "their mean participation ratio at Γ", "per cent of the infrared intensity at Γ, by the Born charges of every cell"], "by_wavenumber_per_cm": {"0 to 100": [9.7, 0.522, 22.7, 0.24, 1.1], "100 to 200": [19.6, 0.367, 30.9, 0.35, 5.8], "200 to 300": [17.2, 0.272, 18.7, 0.38, 13.3], "300 to 400": [12.7, 0.214, 9.7, 0.31, 14.6], "400 to 500": [11.7, 0.201, 7.3, 0.24, 15.6], "500 to 600": [9.7, 0.192, 4.9, 0.19, 17.2], "600 to 700": [7.8, 0.196, 3.3, 0.17, 12.8], "700 to 800": [6.6, 0.159, 1.8, 0.13, 10.6], "800 to 900": [3.1, 0.141, 0.6, 0.08, 6.4], "900 to 1000": [1.6, 0.029, 0.1, 0.04, 2.3], "1000 to 1100": [0.3, 0.006, 0.0, 0.02, 0.3]}}, "dielectric_response": {"method": "Perturbation theory in r²SCAN+rVV10 by our DFT code, on a shifted 2×2×2 mesh, with the ions' part from the harmonic modes at Γ. One soft mode can dominate that part in a cell, so these are medians over every cell.", "known_error": "These weren't themselves checked against measurements. In 356 oxide cells both constants were a median 2% above those of a method in VASP, whose static constant erred by about 25% against measured oxides. That one was 1.6 to 1.8 times too high for five of nine films with much La or Zr, and only 0.4 to 0.6 of the four highest measured constants, those of Nb₂O₅, SrTa₂O₆, LaLuO₃ and a bismuth borate.", "electronic_dielectric_constant": 4.25, "static_dielectric_constant": 15.8, "mean_born_charges_e": {"O": -2.06, "Sn": 4.21, "W": 5.61, "Zn": 2.31}}, "run_times": ["r²SCAN+rVV10 relaxation, perturbation theory with a field and Allen–Feldman sums in our DFT code, 6 runs (97 to 101 atoms): 541 to 691 s each on 16 vCPUs (AMD EPYC)."]}